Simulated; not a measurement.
{"molecule": "AsO2I", "what": "The cross section and rate for the ionisation of iododioxoarsenic by electrons, with its polarisability, in the gas", "formula": "AsIO2", "about": "Each species is calculated as one molecule in vacuum, in its lowest form found. Molecules are chosen to fill series, and some have never been made.", "series": ["The ions of MO2I, in the gas", "The ions of AsO2X, in the gas", "The ions of AsOₙI, in the gas"], "method": {"structure": "The lowest form found of the neutral, a singlet, from starts that the learned potential OrbMol-v2 proposed. It was relaxed in ωB97X-D3(BJ), in PySCF.", "cross_section": "The binary-encounter-Bethe (BEB) model of Kim and Rudd (Phys. Rev. A 50, 3954), a formula with no fitted constant, on the binding and kinetic energies of Hartree–Fock orbitals from PySCF 2.15.1. Those are in def2-TZVP. The level with the largest share (92%) of the orbital that ωB97X-D3(BJ)'s ion lacks is moved to ωB97M-V's vertical ionisation energy, as is any that lies above that, and the others keep Hartree–Fock's energies, which are often too deep. The rates depend strongly on those levels, so they're rougher than the peak. It's the total over all the ions that a collision gives, but leaves out excitation followed by autoionisation. Orbitals of like energies are listed together. Atoms beyond Ne have that basis uncontracted, and SBKJC core potentials, after Huo and Kim (Chem. Phys. Lett. 319, 576). Ionisation from those cores is left out.", "on_G₀W₀'s_levels": "The same sum, on ωB97X-D3(BJ)'s orbitals in that basis, with their binding energies from PySCF's G₀W₀ (density-fitted, by analytic continuation), and with no level moved. Each estimates a band of the photoelectron spectrum, without spin–orbit coupling, though beyond about 20 eV a real band often breaks up into satellites. Levels that DFT puts deeper than 40 eV only keep DFT's energies, and are marked so. A level's make-up is Löwdin's, in the free atoms' orbitals.", "dipole_and_polarisability": "ωB97M-V without its VV10 term, in PySCF, with all electrons in x2c-TZVPPall and diffuse functions. The polarisability is the electronic part alone, from the dipole in small static fields."}, "checks_against_measurements": ["On 13 measured peak cross sections of main-group molecules (etchants, CO2 and halides of Si, Ga, Ge and Sn), BEB on Hartree–Fock's levels is off by a mean of 1.54 Å² (20.6%), and it misses the limits that were set beforehand (20% in values, 50% in their differences, and 85% of those with the right sign). Its mean signed error is -9.8%, and its largest is 3.71 Å². Its differences between related molecules are 38% off, and 10 of the 11 that are clearly not zero have the right sign. On those 13, BEB on G₀W₀'s levels is off by 22.7%, and misses the limits too. On 7 more (alcohols, oxides of nitrogen and C2H2), which are too few to judge, the two are off by 12.5% and 20.6%, or 16.1% and 19.5% with a rough value for SiMe4.", "The rates, and the cross sections away from the peak, aren't checked.", "On 240 measured photoelectron bands up to 20 eV, of 50 small closed-shell molecules with no metal (matched in order), G₀W₀ is off by a mean of 0.24 eV (1.6%) and at most 1.0 eV, which passes the limit of 3% that was set beforehand. On 58 measured first bands of closed shells, many with heavy atoms, G₀W₀ is off by a mean of 0.15 eV (1.3%) and at most 0.5 eV, which passes the limit of 3% that was set beforehand. Radicals' aren't checked.", "On 16 measured polarisabilities (of hydrides, halides, three metallocenes and OsO4), ωB97M-V is off by a mean of 0.31 Å³ (3.6%), which passes the limit of 6% that was set beforehand, as do its trends. It had no case like this one, so this counts as unchecked."], "vertical_ionisation_energy_eV": {"ωB97M-V": 10.98, "PBE0-D3(BJ)": 10.81, "r²SCAN-D4": 10.55, "B2GP-PLYP-D3(BJ)": 10.9, "CCSD(T)": 10.9}, "Hartree–Fock_orbitals_[binding_eV,kinetic_eV,electrons]": [[11.7, 17.2, 2, "moved to the ionisation energy"], [11.9, 16.2, 2], [12.9, 42.8, 2], [13.3, 57.2, 2], [13.8, 59.7, 2], [15.5, 41.2, 2], [15.9, 54.3, 2], [16.3, 39.7, 2], [20.6, 39.2, 2], [26.5, 12.6, 2], [35.4, 74.4, 2], [36.7, 63.5, 2], [560.3, 794.7, 4]], "BEB_cross_section_Å²": {"12 eV": 0.156, "15 eV": 1.2, "20 eV": 3.39, "30 eV": 6.48, "50 eV": 9.02, "70 eV": 9.6, "100 eV": 9.39, "200 eV": 7.52, "500 eV": 4.45, "1000 eV": 2.71}, "its_peak": {"eV": 76, "Å²": 9.62}, "BEB_rate_coefficient_for_Maxwellian_electrons_m³_per_s": {"kT = 2 eV": {"value": 1.6e-16, "with_the_methods'_highest_and_lowest_ionisation_energies": [1.6e-16, 1.9e-16]}, "kT = 3 eV": {"value": 1.6e-15, "with_the_methods'_highest_and_lowest_ionisation_energies": [1.6e-15, 1.8e-15]}, "kT = 5 eV": {"value": 1.2e-14, "with_the_methods'_highest_and_lowest_ionisation_energies": [1.2e-14, 1.2e-14]}, "kT = 10 eV": {"value": 6.4e-14, "with_the_methods'_highest_and_lowest_ionisation_energies": [6.4e-14, 6.6e-14]}}, "on_G₀W₀'s_levels": {"G₀W₀_levels_[binding_eV,kinetic_eV,electrons,make-up]": [[11.1, 28.0, 2, "74% I 5p, 26% O 2p"], [11.4, 18.1, 2, "89% I 5p"], [11.7, 48.5, 2, "68% O 2p, 29% I 5p"], [11.9, 59.9, 2, "98% O 2p"], [12.1, 51.1, 2, "77% O 2p, 21% I 5p"], [14.1, 37.9, 2, "56% O 2p, 37% As 4p"], [14.4, 56.8, 2, "76% O 2p"], [14.8, 36.9, 2, "47% O 2p, 24% As 4p"], [18.5, 40.3, 2, "27% As 4s, 27% O 2p"], [23.3, 13.4, 2, "78% I 5s"], [29.6, 75.4, 2, "75% O 2s, 21% As 4p"], [31.0, 60.6, 2, "66% O 2s, 24% As 4s"], [523.8, 793.9, 4, "100% O 1s", "DFT's"]], "BEB_cross_section_Å²": {"12 eV": 0.199, "15 eV": 1.58, "20 eV": 4.1, "30 eV": 7.5, "50 eV": 10.3, "70 eV": 10.9, "100 eV": 10.6, "200 eV": 8.43, "500 eV": 4.96, "1000 eV": 3.01}, "its_peak": {"eV": 74, "Å²": 10.9}, "BEB_rate_coefficient_for_Maxwellian_electrons_m³_per_s": {"kT = 2 eV": 2.1e-16, "kT = 3 eV": 2e-15, "kT = 5 eV": 1.4e-14, "kT = 10 eV": 7.5e-14}, "agreement": "Its first level, at 11.10 eV, is within 1% of ωB97M-V's vertical ionisation energy without its spin–orbit shift. Its peak is 13% above that on Hartree–Fock's levels, and its rate at kT = 3 eV is 26% above theirs."}, "in_ωB97M-V": {"dipole_moment_D": 3.38, "mean_polarisability_Å³": 10.4}, "atoms_in_ωB97X-D3(BJ)_Å": "As 0.000 0.000 0.000; O -0.410 -1.503 -0.365; O -0.490 1.420 -0.552; I 1.716 0.160 1.745", "run_times": ["ωB97X-D3(BJ) relaxations of a neutral species, with its vibrations, and its single points in four functionals and with spin–orbit coupling, and its ions at that structure, its Hartree–Fock orbitals and its dipole in small fields, in PySCF (4 atoms): 382 s on 4 vCPUs (AMD EPYC).", "ωB97X-D3(BJ) single points of a neutral and its cation, with the neutral's Hartree–Fock orbitals and G0W0 levels, in PySCF (4 atoms): 56 s on 4 vCPUs (AMD EPYC)."]}